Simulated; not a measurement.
{"material": "amorphous Nb₅₈Ti₂₇Ga₁₅ oxide", "nominal_atomic_percent": {"Ga": 4.67, "Nb": 18.04, "O": 68.9, "Ti": 8.4}, "how_its_cells_were_made": "The learned potential PET-MAD-S 1.6 cooled 6 melts of about 100 atoms (starting temperature 3400 to 3900 K) at 75 to 87 K/ps, with its pressure corrected to DFT's, to 45% of their starting temperature, and then to 300 K in a few ps. VASP, in r²SCAN+rVV10 without spin, then relaxed each glass's atoms and volume at 0 K. Springs kept the hot anions from pairing. So fast a quench leaves more disorder than a real glass has, and the composition may really crystallise or unmix.", "cell": "Number 2 of 6. One cell's values scatter about the glass's.", "atoms_in_the_cell": {"Ga": 5, "Nb": 19, "O": 71, "Ti": 8}, "structure": {"method": "A learned potential's quench, last relaxed in r²SCAN+rVV10 by our DFT code.", "cubic_cell_side_angstrom": 11.274, "positions_angstrom": {"Ga": [[8.83, 5.76, 5.55], [4.24, 8.54, 0.22], [11.14, 10.25, 9.04], [10.11, 7.04, 9.08], [3.99, 2.64, 8.54]], "Nb": [[11.25, 6.07, 0.98], [4.53, 0.44, 4.02], [9.27, 3.51, 1.53], [1.1, 10.41, 4.44], [0.5, 4.28, 9.34], [6.59, 5.83, 2.99], [0.92, 1.6, 7.03], [3.93, 4.25, 3.87], [10.08, 8.99, 0.82], [9.16, 1.95, 8.0], [3.87, 7.87, 4.83], [1.7, 7.63, 9.63], [4.74, 5.66, 9.61], [0.37, 3.92, 4.12], [9.68, 8.93, 6.47], [5.69, 11.05, 9.72], [8.8, 2.58, 4.66], [1.98, 5.75, 6.57], [7.0, 7.31, 10.95]], "O": [[7.5, 5.8, 6.83], [8.4, 6.65, 9.66], [5.31, 5.62, 7.79], [10.91, 0.34, 7.88], [9.2, 10.47, 1.64], [2.66, 0.11, 3.73], [4.35, 2.38, 4.05], [1.13, 5.68, 10.67], [8.07, 1.08, 3.66], [8.02, 3.39, 0.07], [5.7, 7.44, 3.25], [10.08, 7.36, 1.8], [4.37, 10.04, 10.45], [9.62, 1.71, 1.15], [1.88, 4.47, 8.0], [4.85, 6.79, 11.2], [0.6, 9.36, 1.73], [2.05, 8.76, 4.0], [7.42, 9.57, 3.28], [5.07, 3.05, 7.14], [5.28, 7.67, 6.11], [5.37, 11.27, 2.5], [7.3, 11.27, 10.74], [7.48, 3.25, 5.78], [10.4, 10.46, 10.7], [5.83, 0.24, 5.46], [0.56, 6.78, 8.25], [4.95, 1.41, 9.52], [7.27, 6.24, 1.27], [5.68, 4.91, 4.8], [0.54, 2.98, 10.47], [6.56, 5.26, 10.2], [9.81, 4.32, 5.08], [2.38, 8.08, 0.09], [0.98, 2.74, 5.47], [2.41, 1.81, 8.05], [7.86, 0.59, 7.56], [3.78, 8.94, 1.97], [1.45, 9.38, 9.06], [1.54, 0.13, 6.0], [9.7, 1.69, 6.0], [4.62, 9.59, 4.28], [3.25, 6.86, 9.0], [5.01, 4.68, 2.43], [8.72, 10.3, 5.44], [10.04, 5.07, 9.02], [10.92, 4.63, 2.26], [11.01, 7.7, 10.69], [8.46, 8.52, 11.25], [10.76, 10.93, 3.75], [0.72, 5.54, 5.24], [8.03, 3.82, 2.86], [6.12, 8.78, 0.82], [9.81, 7.16, 6.13], [3.27, 4.72, 5.77], [8.03, 6.28, 4.02], [9.4, 1.4, 9.74], [9.73, 5.01, 0.22], [3.49, 6.41, 3.85], [3.92, 4.04, 9.75], [10.4, 2.6, 3.44], [0.06, 9.36, 5.79], [10.92, 2.91, 7.9], [5.79, 10.32, 8.0], [6.08, 7.73, 9.21], [7.61, 8.74, 6.96], [2.66, 7.51, 6.31], [8.12, 3.42, 8.52], [2.1, 3.99, 3.31], [9.97, 8.88, 8.38], [1.4, 6.61, 2.06]], "Ti": [[9.03, 0.45, 11.25], [8.81, 10.76, 3.55], [6.96, 10.63, 6.59], [6.47, 7.31, 7.41], [6.1, 4.33, 6.5], [2.03, 8.33, 2.08], [5.77, 9.3, 2.62], [8.34, 4.61, 9.99]]}}, "density": {"method": "The volume that VASP's r²SCAN+rVV10 gave after the learned potential's quench.", "known_error": "It was 4% from the measured density (root mean square) in 45 oxide glasses and dense films.", "g_per_cm3": 4.21}, "thermal_conductivity": {"method": "Calculated by the harmonic theory of Allen and Feldman, in r²SCAN+rVV10 without spin, by our plane-wave PAW DFT code. That relaxed the cell's atoms again at its volume, to 0.003 eV/Å, and found its force constants by perturbation theory, at 500 eV and Γ. They were interpolated to 4×4×4 wavevectors, with the long-ranged forces of the Born charges. A mode's diffusivity sums its couplings to the others by the heat flux, and we gave that sum's delta function a Gaussian's standard deviation of 1.1 meV, which is four spacings of the lower half of the modes. The modes have Bose–Einstein statistics, and the structure is frozen at every temperature. Anharmonicity, the long free paths of sound waves, any electrons' heat and a film's interfaces are left out.", "known_error": "It usually reads low, and it failed its check on films. For about 55 bulk oxide glasses at room temperature, it gave a median 0.8 of the measured value, and 0.65 to 1.1 for eight in ten. About a quarter of those were measured as diffusivities, which we multiplied by our own heat capacities. For 19 oxide and nitride films the median was 0.8 too, but that range was 0.5 to 1.6, and it predicted the changes between one laboratory's films no better than assuming none. In–Zn and In–Ga–Zn oxides read 0.45 to 0.75, and no oxide of Hf or Zr could be checked. Other temperatures are nearly unchecked, and the cold values can be much lower still, as Si₃N₄'s was at 100 K.", "at_300_k_w_per_m_k": 0.8, "along_x_y_and_z_at_300_k_w_per_m_k": [0.84, 0.768, 0.793], "by_temperature_w_per_m_k": {"100 K": 0.401, "150 K": 0.553, "200 K": 0.662, "250 K": 0.742, "300 K": 0.8, "400 K": 0.877, "500 K": 0.921, "600 K": 0.949}}, "dielectric_response": {"method": "Perturbation theory in r²SCAN+rVV10 by our DFT code, on a shifted 2×2×2 mesh, with the ions' part from the harmonic modes at Γ. One soft mode can dominate that part in a cell.", "known_error": "These weren't themselves checked against measurements. In 356 oxide cells both constants were a median 2% above those of a method in VASP, whose static constant erred by about 25% against measured oxides. That one was 1.6 to 1.8 times too high for five of nine films with much La or Zr, and only 0.4 to 0.6 of the four highest measured constants, those of Nb₂O₅, SrTa₂O₆, LaLuO₃ and a bismuth borate.", "electronic_dielectric_constant": 4.5, "static_dielectric_constant": 23.5, "mean_born_charges_e": {"Ga": 3.42, "Nb": 6.13, "O": -2.48, "Ti": 5.34}}, "run_times": ["r²SCAN+rVV10 relaxation, perturbation theory with a field and Allen–Feldman sums in our DFT code (103 atoms): 690 s on 16 vCPUs (AMD EPYC)."]}